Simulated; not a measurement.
{"step": "CHCHO* → HCO* + CH*", "face": "Ru(0001)", "about": "Part of a network of reactions for the thermal atomic layer deposition of Ru on itself. The slab was cut from the crystal at rev-vdW-DF2's lattice (a = 2.711, c = 4.276 Å), and is 6.4 Å thick, with its lowest 50% of atoms held. In rev-vdW-DF2's tests of this slab with Cl, CO and an adatom, a finer k-mesh than the energies' moved an energy of adsorption by up to 0.01 eV (0.5%), a wider cell (where the site was the same) by 0.01 eV (0.6%), and more held layers by 0.07 eV (3.3%), where the percentages are of those energies' mean size.", "method": "Plane-wave PAW DFT in our DFT code. rev-vdW-DF2 made the structures and vibrations, from starts that learned potentials proposed, and r²SCAN+rVV10, optB88-vdW and RPBE are single points on those structures. optB88-vdW is close kin to rev-vdW-DF2, so their agreement shows little, and RPBE has no dispersion, so it binds large fragments too weakly. A star marks what is adsorbed. Each fragment is alone in its cell on a clean face, where a film that grows is crowded and rough. Energies are electronic, with no zero-point energy unless they say so. The slab is Ru64, with its lowest 32 atoms held, in a cell of 1.02 nm² by 22.5 Å, with a dipole correction. Its k-mesh is 2×2 shifted for structures and 3×3 shifted for energies, which are extrapolated from a Gaussian smearing of 0.2 eV. Each energy had a search for lower electronic states. rev-vdW-DF2's also tested for a magnet, and the other methods have spin only where it found one. Wavenumbers are with the slab held still, so by the reduced mass the stretch of a bond to one of its atoms is too low, by up to about half where that atom is much the lighter. Reactants and products are each at their lowest found, and apart, from runs that aren't among those timed here. Atoms count as bonded within 1.22 times the sum of their covalent radii plus 0.1 Å, and hollows of different stacking aren't told apart.", "search": "The learned potential PET-MAD began 18 scans and 40 guesses with the bonds half made, and refined the lowest, which it also tried at 24 other places. Another learned potential climbed from 32 copies of the lowest tops. DFT tried 2 of the lowest paths, and a lower one may exist. Moves between sites and conformers are taken to be faster than the step. One calculator jumped between all these structures, which is the likely cause of any warning on its trajectory's energy.", "known_errors": ["Against 15 barriers of small molecules on Ru, Rh, Ir and NiAl, derived from measurements (three are those of functionals that match molecular beams, one of them RPBE), the mean absolute error was 0.41 eV (46% of the mean size) in rev-vdW-DF2, 0.50 (55%) in r²SCAN+rVV10, 0.35 (39%) in optB88-vdW and 0.16 (18%) in RPBE. On average rev-vdW-DF2 put the 7 from the gas 0.56 eV (77%) too low, the 5 splittings on the surface 0.29 eV (31%) too low and the 3 recombinations 0.28 eV (22%) too high. In rev-vdW-DF2, 29 differences between them of over 0.2 eV (0.87 on average) were 58% off, and 86% had the right sign. So rev-vdW-DF2 missed our pass mark (0.2 eV and 25%, with differences under 50% off and 85% right in sign). RPBE met it. Trends between faces are barely tested. No measured case had a halogen, a precursor or a large ligand, or was on Mo or a silicide.", "A random 162 steps were searched again on PET-MAD alone, about three times as hard and from another seed. In rev-vdW-DF2 its top was over 0.1 eV lower (about 14% of a typical barrier) in 24, and that much higher in 11. Only 10 of the lower ones were converged saddles that lead to the products, and those were at most 0.5 eV lower.", "As a test of the program alone, VASP made r²SCAN+rVV10 single points on the same structures for 1099 steps of smaller fragments without spin. Its barriers differed from our DFT code's by a mean 0.004 eV (0.6% of their mean size), and by at most 0.03."], "outcome": "The top is a saddle that was converged on DFT's forces, with a negative curvature along its mode. DFT relaxations from its two sides gave the structures before and after it. Those could stop at 0.05 eV/Å, so either may be a shelf and no true minimum.", "top_above_the_reactants_eV": {"rev-vdW-DF2": 0.44, "r²SCAN+rVV10": 0.44, "optB88-vdW": 0.52, "RPBE": 0.52, "range": "0.08 eV, 17% of their mean size (0.08 eV without RPBE)"}, "reaction_energy_eV": {"rev-vdW-DF2": -0.2, "r²SCAN+rVV10": -0.29, "optB88-vdW": -0.13, "RPBE": -0.07, "range": "0.22 eV, 128% of their mean size (0.16 eV without RPBE)", "signs": "agree"}, "rates": {"about": "By transition-state theory, at kT/h over the highest in free energy of the top and the two sides, with no tunnelling, diffusion or count of equivalent paths. Where two fragments meet, a constant is per site, and is to be multiplied by both coverages. The adsorbate's atoms vibrate harmonically on a rigid slab, with imaginary modes and those under 50 cm⁻¹ raised to that, which understates the entropy of what is loosely bound.", "°C": [200, 300, 400], "forward": {"rev-vdW-DF2_zero_point_change_to_the_top_eV": -0.08, "rev-vdW-DF2_prefactor_over_the_top_at_300_°C_per_s": "2.2e+12", "log10_rate_constant_per_s": {"rev-vdW-DF2": [8.5, 9.2, 9.7], "r²SCAN+rVV10": [8.4, 9.2, 9.7], "optB88-vdW": [7.6, 8.5, 9.1], "RPBE": [7.6, 8.5, 9.1], "range": [0.9, 0.7, 0.6], "range_without_RPBE": [0.9, 0.7, 0.6]}}, "backward": {"rev-vdW-DF2_zero_point_change_to_the_top_eV": 0.02, "rev-vdW-DF2_prefactor_over_the_top_at_300_°C_per_s": "4.0e+12", "log10_rate_constant_per_s": {"rev-vdW-DF2": [5.6, 6.8, 7.7], "r²SCAN+rVV10": [4.6, 6.0, 7.0], "optB88-vdW": [5.5, 6.8, 7.6], "RPBE": [6.1, 7.2, 8.0], "range": [1.5, 1.2, 1.0], "range_without_RPBE": [1.0, 0.8, 0.7]}}}, "in_rev-vdW-DF2": {"apart": {"CHCHO*": "C to 2 Ru; O to 1 Ru", "CH*": "C to 3 Ru", "HCO*": "C to 2 Ru; O to 2 Ru"}, "along_the_path": {"before": {"eV_against_the_top_on_the_structures_mesh": -0.39, "parting_C1–C3_Å": 1.44, "bonded": "C to 3 Ru; C to 1 Ru; O to 1 Ru"}, "top": {"eV_against_the_top_on_the_structures_mesh": 0.0, "parting_C1–C3_Å": 1.79, "bonded": "C to 3 Ru; C to 1 Ru; O to 1 Ru"}, "after": {"eV_against_the_top_on_the_structures_mesh": -0.63, "parting_C1–C3_Å": 2.81, "bonded": "C to 3 Ru; C to 2 Ru; O to 1 Ru"}}, "at_the_top": {"bonds_to_the_slab_Å": {"C1–Ru(s)": [2.04, 2.07, 2.12], "C3–Ru(s)": [2.06], "O5–Ru(s)": [2.1]}, "own_bonds_Å": {"C1–H2": 1.11, "C1–C3": 1.79, "C3–H4": 1.1, "C3–O5": 1.29}, "bader_charge_e": -0.81, "bader_charges_e": {"C1": -0.55, "H2": 0.1, "C3": 0.62, "H4": 0.07, "O5": -1.04}, "work_function_eV": {"clean": 5.3, "with_it": 5.03}, "d_band_centre_of_the_bonded_atoms_when_clean_eV": -1.46, "largest_move_of_a_slab_atom_Å": 0.13, "wavenumbers_cm-1": "448i 165 230 365 387 436 519 547 613 818 900 1228 1251 2925 2941", "structure_Å": "C1 0.00 0.00 1.35; H2 0.48 -0.11 2.34; C3 -1.66 -0.21 1.98; H4 -1.61 -0.83 2.89; O5 -2.40 0.84 2.05; Ru(s) -1.35 -0.92 0.08; Ru(s) 0.06 1.57 0.05; Ru(s) 1.42 -0.91 0.07; Ru(s) -2.68 1.45 0.05"}}, "run_times": ["a search for a fragment's poses with the learned potential PET-MAD (69 atoms): 148 s on 16 vCPUs (AMD EPYC).", "a search for a step's saddles with the learned potential PET-MAD (69 atoms): 531 s on 16 vCPUs (AMD EPYC).", "rev-vdW-DF2 search for a saddle and its ends in our DFT code, with the learned potential PET-MAD choosing the steps (69 atoms): 389 s on 16 vCPUs (AMD EPYC).", "rev-vdW-DF2 relaxation of a slab in our DFT code (64 atoms): 29 s on 16 vCPUs (AMD EPYC).", "rev-vdW-DF2 single point on a slab in our DFT code, with a search for lower electronic states, 3 runs (64 to 69 atoms): 16 to 310 s each on 16 vCPUs (AMD EPYC).", "r²SCAN+rVV10 single point on a slab in our DFT code, with a search for lower electronic states, 2 runs (64 to 69 atoms): 130 to 142 s each on 16 vCPUs (AMD EPYC).", "optB88-vdW single point on a slab in our DFT code, with a search for lower electronic states, 2 runs (64 to 69 atoms): 32 to 46 s each on 16 vCPUs (AMD EPYC).", "RPBE single point on a slab in our DFT code, with a search for lower electronic states, 2 runs (64 to 69 atoms): 24 to 30 s each on 16 vCPUs (AMD EPYC).", "searches for saddles and their ends with a learned potential, and not DFT (69 atoms): 26 s on one shared H100.", "rev-vdW-DF2 force constants of an adsorbate by finite differences in our DFT code (69 atoms): 448 s on 16 vCPUs (AMD EPYC)."]}